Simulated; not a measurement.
{"formula": "FrNaAg2Po2", "space_group": "P-3m1", "property": "spin–orbit splittings at the band edges", "method": {"name": "r²SCAN with spin–orbit coupling", "program": "dft", "known_error": "In our tests on 11 semiconductors with no atom heavier than tellurium, r²SCAN's split-off energies were typically 5% under the measured ones (in Carrier and Wei, arXiv:cond-mat/0403409), while its gaps are usually too narrow, and its spin splittings have had only one test against measurement (Sakano et al., arXiv:1205.3005)."}, "notes": ["The bands, and so the gap, were made self-consistent with spin–orbit coupling, with no atom moved.", "The remaining notes are on the crystal's structure and ground state.", "Nearly all the compounds of Fr and Po from which the hull is built are copies of like elements' compounds, so a missing competing phase is likelier than usual.", "Without spin–orbit coupling, the gap in r²SCAN+rVV10 of a compound of Pb, Bi or Po can be far wider than the real one, as it is in PbTe and Bi₂Te₃.", "With spin–orbit coupling a gap in r²SCAN+rVV10 is usually too narrow, so it needn't be nearer the real one than the gap without."], "values": {"r²SCAN_gap_without_the_coupling_eV": 0.24, "r²SCAN_gap_with_the_coupling_eV": 0.0}, "structure": {"cell": {"a": 4.945, "c": 9.3}, "sites": [["Fr", "1a", 0, 0, 0], ["Na", "1b", 0, 0, 0.5], ["Ag", "2d", "1/3", "2/3", 0.3625], ["Po", "2d", "1/3", "2/3", 0.7069]], "relaxed_in": "r²SCAN+rVV10", "starting_structure": "a guess, made by putting other elements into another crystal's structure, with its cell estimated from like compounds, by learned potentials and a fit to DFT's volumes"}, "ground_state": {"method": "r²SCAN+rVV10", "program": "dft", "energy_above_hull_meV_per_atom": 14, "magnetic_order": "none"}, "notes_on_the_results": {"notes": ["With the coupling any gap is under 0.05 eV in this functional, so there are no band edges to tell of."]}, "run_times": {"this_property": ["r²SCAN single point, 2 runs (6 atoms): 10 s (75 k-points) and 19 s (243 k-points) on 4 vCPUs (Intel Xeon).", "r²SCAN single point with band energies, 3 runs (6 atoms, 196 k-points): from 15 s (bands at 4 k-points) to 37 s (bands at 110 k-points) on 4 vCPUs (Intel Xeon), summing to 71 s.", "r²SCAN+SOC single point with band energies (6 atoms, 108 k-points, with a search for the band edges over many further k-points): 1.9 min on 16 vCPUs (Intel Xeon).", "Together these used 37 vCPU-minutes."]}}